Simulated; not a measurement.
{"title": "On Ru(0001) with an adatom, one Ru atom takes 2 Cl and then 2 PMe₃", "sort": "ligands on a metal's adatom", "process": "A model of a step in thermal atomic layer etching. Materials and reagents are varied systematically, so this pair needn't be a known or workable etch.", "surface": "Ru(0001) with an adatom. The reacting atom is the added Ru. It starts with 3 Ru as neighbours.", "notation": "Each energy is that of its equation's right side less the left, so it's negative where energy is released. What isn't in square brackets is a gas. PMe₃ is trimethylphosphine.", "series": [{"series": "On metals with an adatom, a metal atom takes 2 Cl and then 2 PMe₃", "what_changes": "the surface", "here": "Ru(0001) with an adatom"}, {"series": "On Ru(0001) with an adatom, one Ru atom takes 2 Cl and then one PMe₃ after another", "what_changes": "their number", "here": 2}], "method": {"slab": "The slab was cut from the crystal at r²SCAN+rVV10's lattice, with 3 atomic layers, of which the lowest is held at the bulk's places. One further atom sits where the crystal would go on. For this record DFT relaxed all but the 25 held atoms of the slab's 76 (Ru₇₆), in a periodic cell of 13.49 by 13.49 Å at 60° (1.57 nm²) that is 25 Å high.", "dft": "Plane-wave PAW DFT in our DFT code, with a cutoff of 570 eV (around which the plane waves fade out), a 3×3 mesh of k-points centred on Γ, Gaussian smearing of 0.1 eV and a dipole correction. Each gas is one molecule in a box, at the same cutoff. Structures were converged on r²SCAN+rVV10's own forces, to 0.03 eV/Å unless a doubt says otherwise, by our optimiser, in which a learned potential only chooses the next point. Each energy is then a single point with a search for lower electronic states, magnetic ones included. The values in rev-vdW-DF2 and RPBE are such single points on r²SCAN+rVV10's structures, and not those methods' own minima or saddles. RPBE has no dispersion term, so can put a state that dispersion binds, as it does a large adsorbed molecule, far too high.", "search": "Each changed surface was searched with the potential PET-MAD-S 1.6, learned from r²SCAN without spin, with D3(BJ) added, in 144 relaxations from random starts, short hot dynamics and ligands placed anew. The lowest forms were then annealed and ranked again by a second learned potential, for further starts. Only forms in which every ligand is whole and bonded to the reacting atom, and no other metal atom has moved by over 1.6 Å, were counted. Each ligand also had to be no more than 0.3 Å further from the adatom than from the terrace. Molecules' shapes and spins were searched with the learned potential OrbMol-v2. DFT relaxed the lowest one or few of each, and its own lowest is given. A lower form may exist.", "crystal": "The bulk crystal is Ru in the space group P6_3/mmc, relaxed in r²SCAN+rVV10, with a 20×20×11 mesh of k-points."}, "known_errors": ["This sort of step hasn't been checked against measurements on surfaces.", "A search with twice the effort and another seed led DFT to a form of one of the changed surfaces over 0.1 eV lower in 11 of 46 repeated cases (by up to 1.33 eV). Those repeats were made without any deeper search. On halides, slabs with 1.5 to 2.1 times the atoms changed 12 cases' energies by 0.076 eV on average (2.1% of their mean size), and by at most 0.22. VASP, on the same structures and where it found the same total moments, changed 26 cases' energies by 0.035 eV on average (1.3% of their mean size), and by at most 0.18. A finer k-mesh changed 24 cases' energies by 0.007 eV on average (0.2% of their mean size), and by at most 0.08.", "Molecules and crystals passed our check of the changes between like cases, against measured or tabulated enthalpies, which include the vibrations that these energies lack. r²SCAN+rVV10's mean errors, with their shares of the enthalpies' mean size, were 0.17 eV (5%) for 19 sublimations of halides, 0.10 eV (9%) for 13 gaseous dimers and adducts, 0.31 eV (33%) for 9 gas reactions that each exchange two to four F for Cl (half of it from InF₃ alone) and 0.33 eV (35%) for 4 reactions that form gaseous acetylacetonates. In the first two groups its values mostly lie above the enthalpies. On r²SCAN+rVV10's structures the four shares were 4, 8, 50 and 52% in HSE06-D3(BJ); 11, 10, 39 and 46% in rev-vdW-DF2; 43, 42, 41 and 53% in RPBE; 4, 5, 35 and 24% in ωB97M-V.", "Energies are electronic ones, extrapolated to no smearing, with no zero-point, thermal or entropy terms and no spin–orbit coupling. They hold for this slab and coverage, and the slab's size wasn't varied for this case.", "These are differences between minima. No barrier was calculated, nor any decomposition of the ligands, and each gas is the one written molecule, though some would condense or form larger ones."], "doubts": ["Some of these results are doubtful; see the notes after them."], "values": [{"quantity": "energy to take up the last ligand", "definition": "[the surface with 2 Cl and 1 PMe₃ on its Ru atom] + PMe₃ → [the surface with 2 Cl and 2 PMe₃ on its Ru atom]", "eV": {"r²SCAN+rVV10": -2.01, "rev-vdW-DF2": -1.72, "RPBE": -0.52}, "agreement": "The 2 methods with dispersion agree on the sign, and span 0.29 eV, or 14% of r²SCAN+rVV10's value. RPBE, without dispersion, has the same sign as r²SCAN+rVV10."}, {"quantity": "energy for the atom to leave with its ligands", "definition": "[the surface with 2 Cl and 2 PMe₃ on its Ru atom] → [the surface without its Ru atom] + RuCl₂(PMe₃)₂", "eV": {"r²SCAN+rVV10": 3.99, "rev-vdW-DF2": 3.65, "RPBE": 1.01}, "agreement": "The 2 methods with dispersion agree on the sign, and span 0.34 eV, or 9% of r²SCAN+rVV10's value. RPBE, without dispersion, has the same sign as r²SCAN+rVV10."}, {"quantity": "energy of the whole removal from this site", "definition": "[the starting surface] + 2 HCl + 2 PMe₃ → [the surface without its Ru atom] + RuCl₂(PMe₃)₂ + H₂", "eV": {"r²SCAN+rVV10": -3.26, "rev-vdW-DF2": -2.83, "RPBE": -2.31}, "agreement": "The 2 methods with dispersion agree on the sign, and span 0.43 eV, or 13% of r²SCAN+rVV10's value. RPBE, without dispersion, has the same sign as r²SCAN+rVV10."}, {"quantity": "energy of the whole removal from the bulk crystal", "definition": "[one Ru atom's share of the bulk crystal] + 2 HCl + 2 PMe₃ → RuCl₂(PMe₃)₂ + H₂", "eV": {"r²SCAN+rVV10": -1.53, "rev-vdW-DF2": -1.1, "RPBE": -0.72}, "agreement": "The 2 methods with dispersion agree on the sign, and span 0.43 eV, or 28% of r²SCAN+rVV10's value. RPBE, without dispersion, has the same sign as r²SCAN+rVV10."}], "notes": ["In the search for the surface with 2 Cl and 1 PMe₃ on its Ru atom, the learned potential met a form 0.76 eV below its own lowest, in which a ligand was no longer bonded to the reacting atom, and which DFT didn't calculate. That form was passed over, so the state may be metastable.", "In the search for the surface with 2 Cl and 2 PMe₃ on its Ru atom, the learned potential met a form 0.66 eV below its own lowest, in which a ligand was no longer bonded to the reacting atom, and which DFT didn't calculate. That form was passed over, so the state may be metastable.", "In rev-vdW-DF2 the atoms' moments differ much from r²SCAN+rVV10's in the starting surface.", "In RPBE the atoms' moments differ much from r²SCAN+rVV10's in the starting surface."], "states": {"about": "All of these are r²SCAN+rVV10's, unless a key names another method. An atom's number is its place in the cell, and a bonded neighbour is any atom within about 1.3 times the sum of the covalent radii. Atoms' moments are Hirshfeld's. Where a molecule has no bound empty level, its LUMO is a state of its box. A d band's centre is taken from 10 eV below the Fermi level to 5 eV above. The dipole is the whole cell's, and is positive where its positive end is on top. Numbers differ from state to state. Positions are those of the reacting atom, its ligands and their bonded neighbours, or of the atoms around a vacancy, with the vacuum along +z.", "each": [{"state": "the starting surface", "formula": "Ru₇₆", "bonded_neighbours_Å": {"Ru76": "Ru69 2.41, Ru64 2.41, Ru68 2.41"}, "bonds_that_tie_it_to_the_surface_Å": {"Ru76": [2.41, 2.41, 2.41]}, "bader_charges_e": {"Ru76": 0.0}, "moments_muB": {"cell": 2.05, "Ru76": 1.57}, "work_function_eV": 4.77, "d_band_centres_from_the_fermi_level_eV": {"Ru76": -1.47}, "dipole_e_Å": 0.26, "positions_Å": "Ru64 10.79 4.57 10.15; Ru68 9.35 7.06 10.15; Ru69 12.23 7.06 10.15; Ru76 10.79 6.23 11.90"}, {"state": "the surface with 2 Cl and 1 PMe₃ on its Ru atom", "formula": "Ru₇₆PC₃H₉Cl₂", "other_starts_relaxed_by_dft_lie_higher_by_eV": [0.04, 0.04], "bonded_neighbours_Å": {"Ru76": "P79 2.29, Cl77 2.31, Cl78 2.48, Ru68 2.34, Ru69 2.59, Ru73 3.05, Ru64 3.07"}, "bonds_that_tie_it_to_the_surface_Å": {"Ru76": [2.34, 2.59, 3.05, 3.07]}, "ligands'_bonds_to_metal_atoms_Å": ["Cl: Cl77–Ru73 2.46, Cl77–Ru76 2.31", "Cl: Cl78–Ru64 2.50, Cl78–Ru65 2.59, Cl78–Ru76 2.48", "PMe₃: P79–Ru76 2.29"], "rise_from_its_starting_place_Å": 0.2, "bader_charges_e": {"Ru76": 0.32, "Cl77": -0.5, "Cl78": -0.53, "P79": 1.88, "sum over the ligands": -0.71}, "work_function_eV": 4.04, "d_band_centres_from_the_fermi_level_eV": {"Ru76": -1.66}, "dipole_e_Å": 0.91}, {"state": "the surface with 2 Cl and 2 PMe₃ on its Ru atom", "formula": "Ru₇₆P₂C₆H₁₈Cl₂", "other_starts_relaxed_by_dft_lie_higher_by_eV": [0.0, 0.0, 0.06], "bonded_neighbours_Å": {"Ru76": "P79 2.28, P92 2.28, Cl78 2.41, Cl77 2.45, Ru68 2.68, Ru73 2.73, Ru69 2.87"}, "bonds_that_tie_it_to_the_surface_Å": {"Ru76": [2.68, 2.73, 2.87]}, "ligands'_bonds_to_metal_atoms_Å": ["Cl: Cl77–Ru52 2.82, Cl77–Ru72 2.49, Cl77–Ru73 2.76, Cl77–Ru76 2.45", "Cl: Cl78–Ru64 2.53, Cl78–Ru69 2.55, Cl78–Ru76 2.41", "PMe₃: P79–Ru76 2.28", "PMe₃: P92–Ru76 2.28"], "rise_from_its_starting_place_Å": 0.49, "bader_charges_e": {"Ru76": 0.28, "Cl77": -0.53, "Cl78": -0.52, "P79": 1.85, "P92": 1.82, "sum over the ligands": -0.57}, "work_function_eV": 3.52, "d_band_centres_from_the_fermi_level_eV": {"Ru76": -1.48}, "dipole_e_Å": 1.37, "positions_Å": "Ru52 9.44 11.69 10.11; Ru64 10.78 4.67 10.13; Ru68 9.43 7.00 10.09; Ru69 12.11 7.02 10.14; Ru72 8.08 9.36 10.11; Ru73 10.80 9.32 10.11; Ru76 10.53 7.84 12.38; Cl77 9.19 9.89 12.28; Cl78 11.64 5.71 12.27; P79 8.92 7.11 13.83; C80 7.20 7.08 13.23; C81 9.13 5.40 14.42; C82 8.67 8.06 15.37; H83 6.93 8.04 12.80; H84 6.50 6.85 14.04; H85 7.10 6.30 12.46; H86 8.32 5.13 15.10; H87 10.09 5.28 14.94; H88 9.12 4.72 13.57; H89 9.58 8.12 15.97; H90 8.37 9.08 15.10; H91 7.88 7.61 15.97; P92 12.02 8.62 13.92; C93 12.40 7.54 15.35; C94 13.72 8.93 13.33; C95 11.63 10.23 14.70; H96 12.80 6.60 14.96; H97 11.51 7.31 15.93; H98 13.14 8.00 16.00; H99 14.38 9.25 14.15; H100 13.70 9.73 12.58; H101 14.12 8.03 12.87; H102 11.58 10.99 13.91; H103 10.66 10.20 15.20; H104 12.41 10.51 15.42"}, {"state": "PMe₃", "formula": "PC₃H₉", "bader_charges_e": {"P1": 1.6}}, {"state": "the surface without its Ru atom", "formula": "Ru₇₅", "work_function_eV": 5.07, "dipole_e_Å": 0.0}, {"state": "RuCl₂(PMe₃)₂", "formula": "RuP₂C₆H₁₈Cl₂", "other_starts_relaxed_by_dft_lie_higher_by_eV": [0.66], "bonded_neighbours_Å": {"Ru1": "P17 2.15, P4 2.15, Cl2 2.34, Cl3 2.34"}, "bader_charges_e": {"Ru1": 0.38, "Cl2": -0.64, "Cl3": -0.64, "P4": 2.0, "P17": 2.0}, "homo_lumo_gap_eV": {"r²SCAN+rVV10": 2.25}, "positions_Å": "Ru1 9.77 10.02 9.52; Cl2 8.53 10.20 11.50; Cl3 10.85 10.69 7.56; P4 8.64 8.38 8.71; C5 8.31 6.92 9.75; C6 6.97 8.99 8.32; C7 9.18 7.64 7.13; H8 7.56 6.28 9.28; H9 7.94 7.26 10.72; H10 9.22 6.35 9.90; H11 6.37 8.20 7.85; H12 7.04 9.83 7.64; H13 6.49 9.31 9.24; H14 9.27 8.43 6.39; H15 10.16 7.18 7.24; H16 8.46 6.89 6.80; P17 11.42 8.87 10.30; C18 11.19 7.94 11.85; C19 12.25 7.67 9.21; C20 12.76 10.03 10.71; H21 10.44 7.16 11.72; H22 12.13 7.49 12.16; H23 10.83 8.63 12.61; H24 12.46 8.14 8.25; H25 11.60 6.80 9.04; H26 13.18 7.32 9.67; H27 13.61 9.50 11.16; H28 13.09 10.53 9.80; H29 12.39 10.77 11.42"}, {"state": "HCl", "formula": "HCl", "bonded_neighbours_Å": {"H1": "Cl2 1.28"}, "bader_charges_e": {"H1": 0.29, "Cl2": -0.29}}, {"state": "H₂", "formula": "H₂", "bonded_neighbours_Å": {"H1": "H2 0.74"}, "bader_charges_e": {"H1": 0.0, "H2": 0.0}}]}, "notes_on_the_results": {"doubts": ["The program warned of the electronic state or energy of the surface with 2 Cl and 1 PMe₃ on its Ru atom (unconfirmed state).", "The program warned of the electronic state or energy of the surface with 2 Cl and 2 PMe₃ on its Ru atom (unconfirmed state)."]}, "run_times": ["r²SCAN+rVV10 relaxation in our DFT code, with the learned potential PET-MAD choosing the steps, 8 runs (76 to 104 atoms): 628 to 3,627 s each on 32 vCPUs (AMD EPYC, Intel Xeon).", "r²SCAN+rVV10 single point in our DFT code, with a search for lower electronic states, 8 runs (76 to 104 atoms): 625 to 6,987 s each on 32 vCPUs (AMD EPYC, Intel Xeon).", "rev-vdW-DF2 single point in our DFT code, with a search for lower electronic states (76 atoms): 270 s on 32 vCPUs (AMD EPYC).", "RPBE single point in our DFT code, with a search for lower electronic states, 2 runs (76 to 91 atoms): 282 to 425 s each on 32 vCPUs (AMD EPYC).", "search for low forms with the learned potential PET-MAD and D3(BJ), 5 runs (75 to 104 atoms): 657 to 2,030 s each on 16 vCPUs (AMD EPYC, Intel Xeon).", "anneals by molecular dynamics, and relaxations with a learned potential, and not DFT, 3 runs (75 to 104 atoms): 104 to 162 s each on one shared H100.", "rev-vdW-DF2 single point in our DFT code, with a search for lower electronic states, 3 runs (75 to 104 atoms): 595 to 876 s each on 16 vCPUs (AMD EPYC, Intel Xeon).", "a run of our DFT code that needed more memory (91 atoms): 1,102 s on 16 vCPUs (Intel Xeon).", "RPBE single point in our DFT code, with a search for lower electronic states, 2 runs (75 to 104 atoms): 503 to 642 s each on 16 vCPUs (AMD EPYC, Intel Xeon).", "search for a molecule's low forms with the learned potential OrbMol-v2, 4 runs (2 to 29 atoms): 9 to 160 s each on 8 vCPUs (AMD EPYC, Intel Xeon).", "r²SCAN+rVV10 relaxation of a molecule in our DFT code, with the learned potential OrbMol-v2 choosing the steps, 5 runs (2 to 29 atoms): 10 to 422 s each on 16 vCPUs (AMD EPYC).", "r²SCAN+rVV10 single point of a molecule in our DFT code, with a search for lower electronic states, 3 runs (2 to 13 atoms): 37 to 38 s each on 8 vCPUs (AMD EPYC).", "rev-vdW-DF2 single point of a molecule in our DFT code, with a search for lower electronic states, 3 runs (2 to 13 atoms): 16 to 22 s each on 8 vCPUs (AMD EPYC).", "RPBE single point of a molecule in our DFT code, with a search for lower electronic states, 3 runs (2 to 13 atoms): 8 to 13 s each on 8 vCPUs (AMD EPYC).", "r²SCAN+rVV10 relaxation in our DFT code, with the learned potential PET-MAD choosing the steps (75 atoms): 186 s on 16 vCPUs (AMD EPYC).", "r²SCAN+rVV10 single point in our DFT code, with a search for lower electronic states (75 atoms): 2,138 s on 16 vCPUs (AMD EPYC).", "r²SCAN+rVV10 single point of a molecule in our DFT code, with a search for lower electronic states, 2 runs (29 atoms): 142 to 224 s each on 16 vCPUs (AMD EPYC).", "rev-vdW-DF2 single point of a molecule in our DFT code, with a search for lower electronic states (29 atoms): 60 s on 16 vCPUs (AMD EPYC).", "RPBE single point of a molecule in our DFT code, with a search for lower electronic states (29 atoms): 36 s on 16 vCPUs (AMD EPYC).", "r²SCAN+rVV10 single point of the bulk crystal in our DFT code, with a search for lower electronic states (2 atoms): 7 s on 16 vCPUs (AMD EPYC).", "rev-vdW-DF2 single point of the bulk crystal in our DFT code, with a search for lower electronic states (2 atoms): 6 s on 16 vCPUs (AMD EPYC).", "RPBE single point of the bulk crystal in our DFT code, with a search for lower electronic states (2 atoms): 5 s on 16 vCPUs (AMD EPYC)."]}